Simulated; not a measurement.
{"formula": "Ba4Hf3O10", "space_group": "I4/mmm", "property": "point defect", "of": {"defect": "V on Hf's site", "site": ["Hf", "4e", 0, 0, 0.1394]}, "method": {"name": "HSE06 supercell at one k-point, with the atoms held where r²SCAN left them after a search in PBEsol, and corrected for its size", "program": "VASP 6.6.1, with our DFT code for the band gap and the permittivities, and pydefect 0.10.1 for the correction", "known_error": "Twelve levels of V to Ni in five semiconductors, none an oxide or halide, lay 0.2 eV too near the valence band on average and up to 0.75."}, "notes": ["Where V has a partly filled d or f shell, its levels are less sure, since its structures and spins are r²SCAN's, and a hybrid too can misplace such a shell.", "Only the nearest neighbours are listed, so longer bonds may be left out.", "The remaining notes are on the crystal's structure and ground state.", "The gap in r²SCAN is typically 20 to 30% too narrow, by our tests."], "caution": "Some of these results are doubtful; see the notes after them.", "values": {"host_band_gap_eV": 5.19, "stable_charges": [1, 0, -1, -2], "transition_levels": [{"charges": "+1/0", "above_valence_band_eV": 1.59, "below_conduction_band_eV": 3.6}, {"charges": "0/-1", "above_valence_band_eV": 2.8, "below_conduction_band_eV": 2.39}, {"charges": "-1/-2", "above_valence_band_eV": 4.05, "below_conduction_band_eV": 1.13}]}, "structure": {"cell": {"a": 4.175, "c": 30.163}, "sites": [["Ba", "4e", 0, 0, 0.2963], ["Ba", "4e", 0, 0, 0.4312], ["Hf", "2a", 0, 0, 0], ["Hf", "4e", 0, 0, 0.1394], ["O", "4c", 0, 0.5, 0], ["O", "4e", 0, 0, 0.0693], ["O", "4e", 0, 0, 0.2082], ["O", "8g", 0, 0.5, 0.1386]], "relaxed_in": "r²SCAN", "starting_structure": "a calculated one from the Alexandria database"}, "ground_state": {"method": "r²SCAN", "program": "our DFT code", "energy_above_hull_meV_per_atom": 0, "magnetic_order": "none"}, "notes_on_the_results": {"notes": ["Charges from +1 to −3 were calculated, in a supercell of 85 atoms whose images lie 9.3 Å apart. There, at one mean-value k-point, away from Γ, VASP relaxed 22 defect structures with PBEsol, and then, with r²SCAN, the best at each charge that the defect held. A relaxation stops, often at its first step in the second functional, once it is predicted to gain under 4 meV more in the first or 8 meV in the second, and that gain is counted. One that runs out of steps may have up to 50 meV left. The size correction (after Kumagai and Oba) uses a static permittivity of 24 to 35 by axis. Of two sites it is on the one that is lowest at a charge of +1, by 0.09 eV in PBEsol. Its other charges were started only there, and on another site its levels may differ.", "VASP then ran HSE06 on four of the defect's structures and on the perfect cell, with the atoms held. Those are the states that were stable in r²SCAN or might become so, and the hybrid hasn't tested any other charge. The valence-band top is the perfect cell's highest level, moved by r²SCAN's step from its k-point to the true top, and the gap of 5.2 eV is HSE06's by our DFT code. These values leave out spin–orbit coupling, which narrows the ground state's gap by 0.04 eV.", "As the Fermi level rises through the gap, the defect's charge goes from +1 to 0, then −1, then −2. (+1/0) lies 1.59 eV above the valence-band top and 3.60 eV below the conduction-band bottom. (0/−1) lies 2.80 eV above the valence-band top and 2.39 eV below the conduction-band bottom. (−1/−2) lies 4.05 eV above the valence-band top and 1.13 eV below the conduction-band bottom.", "Counting from the valence-band top, the study from r²SCAN's energies, in the same gap, has (+1/0) at 2.22 eV; (0/−1) at 3.16 eV; (−1/−2) at 4.08 eV.", "At a charge of +1, it has 6 O at 1.85 to 1.98 Å, where Hf had 6 O at 2.08 to 2.11 Å. At a charge of 0, with one unpaired electron and 90% of the atoms' spin on one V, it has 6 O at 1.84 to 2.06 Å, where Hf had 6 O at 2.08 to 2.11 Å. At a charge of −1, with two unpaired electrons and 97% of the atoms' spin on one V, it has 6 O at 2.00 to 2.11 Å, where Hf had 6 O at 2.08 to 2.11 Å. At a charge of −2, with three unpaired electrons and 94% of the atoms' spin on one V, it has 6 O at 2.13 to 2.17 Å, where Hf had 6 O at 2.08 to 2.11 Å.", "HSE06 often makes so wide a gap too narrow, by a few tenths of an eV or, in the widest, by over 2 eV, so levels may lie further from one edge or both than is given, and one just inside the true gap may be missed."]}, "run_times": {"this_property": ["Our DFT code, r²SCAN single point (17 atoms, 49 k-points): 12 s on 4 vCPUs (AMD EPYC).", "Our DFT code, HSE06 single point with band energies (17 atoms, 25 k-points, bands at 3 k-points): 51 s on 16 vCPUs (AMD EPYC).", "Our DFT code, r²SCAN single point with band energies (17 atoms, 81 k-points, bands at 4 k-points): 15 s on 4 vCPUs (AMD EPYC).", "Our DFT code, r²SCAN DFPT Γ-point phonons, permittivity and Born charges with their ground state (17 atoms, 49 k-points, further k-points of its own for the field's response): 48 s on 16 vCPUs (AMD EPYC).", "pydefect, finite-size charge corrections, 26 runs: 2 to 4 s each on 4 vCPUs, summing to 63 s.", "Its runs, timed or not, include those on the perfect crystal, and the semilocal search for the defect's structures."]}}